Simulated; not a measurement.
{"formula": "C10H18N2O6", "space_group": "P2_1", "property": "orbital make-up of the electronic states", "method": {"name": "r²SCAN+rVV10, with Löwdin's projections of the states", "program": "our DFT code", "known_error": "In our tests on 61 crystals, our DFT code and VASP agreed within 0.05 eV on a centre and 1 point on a share nine times in ten, but another choice of orbitals often changes a share by 10 to 60% of itself, and typically moves a centre by 0.1 eV, or by 0.3 for an early metal's d and 0.7 for a metal's p."}, "notes": ["Our DFT code projects the states on free atoms' orbitals, made orthogonal by Löwdin's method, and our own script averages over energy, so counts and shares are approximate.", "A shell's centre is the mean energy of the middle 80% of its filled states, over all its element's atoms, and its marks are the means around their 10% and 90% points. Its count includes its share of the bonds, so a formally empty shell has one too.", "What a shell has below the lowest energy that is counted, as in the 2s bands of N, O and F, is left out, so its count can be short.", "Energies are from the valence-band top, and states are counted down to −12 eV. A shell may have gaps between its marks, so its centre is a mean and needn't be a level. Weight in a distant band can pull a mark far out, and the centre too.", "The shares of the highest filled and the lowest empty state are means over any states that are degenerate with them. Those within 0.3 eV can differ, since a flatter band nearby can outweigh that state.", "The rest of the states lies in shells that aren't named, such as most elements' outer s, or in no orbital, as between the atoms.", "The remaining notes are on the crystal's structure and ground state.", "In a crystal of molecules, the gap in r²SCAN+rVV10 was typically 35 to 45% narrower than by G₀W₀ in our tests."], "values": {"filled_shells": {"C 2p": {"electrons_per_atom": 2.6, "centre_eV": -4.68, "lower_mark_eV": -9.1, "upper_mark_eV": -1.6}, "H 1s": {"electrons_per_atom": 0.6, "centre_eV": -5.45, "lower_mark_eV": -9.7, "upper_mark_eV": -2.1}, "O 2p": {"electrons_per_atom": 4.7, "centre_eV": -2.75, "lower_mark_eV": -7.2, "upper_mark_eV": -0.3}, "N 2p": {"electrons_per_atom": 4.0, "centre_eV": -6.74, "lower_mark_eV": -9.0, "upper_mark_eV": -3.5}}, "shares_within_0.3_eV_of_the_valence_band_top_percent": {"O 2p": 81, "C 2p": 11, "N 2p": 3, "H 1s": 2, "the rest": 3}, "shares_within_0.3_eV_of_the_conduction_band_bottom_percent": {"C 2p": 69, "O 2p": 27, "H 1s": 1, "the rest": 3}, "shares_of_the_highest_filled_state_percent": {"O 2p": 84, "C 2p": 11, "N 2p": 1, "H 1s": 1, "the rest": 3}, "shares_of_the_lowest_empty_state_percent": {"C 2p": 70, "O 2p": 26, "H 1s": 1, "the rest": 3}}, "structure": {"cell": {"a": 9.571, "b": 6.788, "c": 9.962, "beta": 115.53}, "sites": [["C", "2a", 0.0094, 0, 0.0215], ["C", "2a", 0.0099, 0.976, 0.1555], ["C", "2a", 0.1235, 0.9446, 0.9636], ["C", "2a", 0.1264, 0.8751, 0.2906], ["C", "2a", 0.2446, 0.3586, 0.5599], ["C", "2a", 0.305, 0.4214, 0.723], ["C", "2a", 0.3376, 0.3278, 0.3538], ["C", "2a", 0.3684, 0.4065, 0.507], ["C", "2a", 0.4275, 0.3397, 0.1506], ["C", "2a", 0.4604, 0.4019, 0.3072], ["H", "2a", 0.0237, 0.452, 0.52], ["H", "2a", 0.0885, 0.5335, 0.8295], ["H", "2a", 0.0457, 0.4347, 0.3615], ["H", "2a", 0.0898, 0.5737, 0.0634], ["H", "2a", 0.1248, 0.6209, 0.4757], ["H", "2a", 0.2162, 0.2016, 0.5479], ["H", "2a", 0.2232, 0.3753, 0.2713], ["H", "2a", 0.2542, 0.8288, 0.157], ["H", "2a", 0.337, 0.1664, 0.3549], ["H", "2a", 0.3199, 0.4049, 0.0693], ["H", "2a", 0.3527, 0.8116, 0.8389], ["H", "2a", 0.3795, 0.5669, 0.5065], ["H", "2a", 0.4177, 0.1797, 0.1376], ["H", "2a", 0.4154, 0.048, 0.8568], ["H", "2a", 0.4249, 0.849, 0.6148], ["H", "2a", 0.487, 0.8886, 1.0042], ["H", "2a", 0.4788, 0.349, 0.589], ["H", "2a", 0.4644, 0.5627, 0.3129], ["O", "2a", 0.0948, 0.9846, 0.8337], ["O", "2a", 0.1016, 0.8743, 0.4048], ["O", "2a", 0.2436, 0.7923, 0.287], ["O", "2a", 0.2525, 0.8573, 0.0506], ["O", "2a", 0.2614, 0.5852, 0.7481], ["O", "2a", 0.3999, 0.3058, 0.8171], ["N", "2a", 0.1002, 0.4717, 0.4724], ["N", "2a", 0.4469, 0.9036, 0.8893]], "relaxed_in": "r²SCAN+rVV10", "starting_structure": "a measured one from the Crystallography Open Database"}, "ground_state": {"method": "r²SCAN+rVV10", "program": "our DFT code", "energy_above_hull_meV_per_atom": 123, "magnetic_order": "none"}, "notes_on_the_results": {"notes": ["The remaining notes are on the crystal's structure and ground state.", "Its volume ends 5% smaller than in the measured structure from which it began. The calculation leaves out thermal and zero-point expansion."]}, "run_times": {"this_property": ["Our DFT code, r²SCAN+rVV10 single point with density of states (72 atoms, 36 k-points, 392-point k-mesh for the density of states): 3.5 min on 16 vCPUs (AMD EPYC)."]}}